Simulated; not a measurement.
{"formula": "CaCuF5", "space_group": "C2/c", "property": "effective masses", "method": {"name": "r²SCAN without spin–orbit coupling or phonons, as the bare bands' conductivity masses, averaged over each edge's carriers at 300 K", "program": "The DFT code and BoltzTraP2 26.3.1", "known_error": "We have no test on magnets or on bands as narrow as its electrons' and holes', whose masses depend strongly on the functional, and whose real carriers often hop as small polarons."}, "notes": ["A carrier's mass is the harmonic mean over directions.", "The distance to the next band is the least at one k-point, among the states within 0.1 eV of the edge.", "The moments are held in their order, which a real crystal may have lost at 300 K. Another order, even of nearly the same energy, can halve or double a heavy mass.", "Values are capped at 50 mₑ. A heavier mass is only rough, and the interpolation's noise can make it far too light.", "The remaining notes are on the crystal's structure and ground state.", "r²SCAN can choose the wrong magnetic order, or give one to a crystal that really has none."], "caution": "Some of these results are doubtful; see the notes after them.", "structure": {"cell": {"a": 8.902, "b": 6.374, "c": 7.491, "beta": 114.98}, "sites": [["Ca", "4e", 0, 0.454, 0.25], ["Cu", "4a", 0, 0, 0], ["F", "4e", 0, 0.0663, 0.25], ["F", "8f", 0.0132, 0.293, 0.9747], ["F", "8f", 0.2278, 0.0221, 0.6173]], "relaxed_in": "r²SCAN", "starting_structure": "a calculated one from the Alexandria database"}, "values": {"electron_mass_mₑ": 4.8, "electron_masses_by_direction_mₑ": {"along c": 1.6, "normal to the bc plane": "over 50", "along b": "over 50"}, "electron_density_of_states_mass_mₑ": 12, "effective_density_of_conduction_states_at_300_K_per_cm3": 1e+21, "distance_to_the_next_conduction_band_of_its_spin_eV": 0.0, "hole_mass_mₑ": 3.4, "hole_masses_by_direction_mₑ": {"normal to the bc plane": 1.2, "along c": 21, "along b": 27}, "hole_density_of_states_mass_mₑ": 9.7, "effective_density_of_valence_states_at_300_K_per_cm3": 7.6e+20, "distance_to_the_next_valence_band_of_its_spin_eV": 0.04}, "ground_state": {"method": "r²SCAN", "program": "dft", "energy_above_hull_meV_per_atom": 9, "magnetic_order": "antiferromagnetic"}, "notes_on_the_results": {"notes": ["Electrons: 1.65 mₑ along c, 63 normal to the bc plane and 250 along b, with a harmonic mean of 4.79. Their density-of-states mass, with all bands and valleys, is 11.9 mₑ. At the edge's own wavevector, the next band of its spin lies 0.03 eV higher. Among the states within 0.1 eV of the edge, that vertical distance falls to zero.", "The gap of these bands, 1.42 eV, is well under HSE06's, 3.58, but HSE06 can overstate the gaps of such compounds, so either may be the nearer.", "The magnetic cell is twice as large as the crystal's primitive cell. That folds the bands, so the next band can be the same one, brought from another wavevector.", "The remaining notes are on the crystal's structure and ground state.", "The crystal's relaxation began in space group P-1 with 14 atoms in the primitive cell, and ended within 0.03 Å of the higher symmetry of space group C2/c.", "Without a U, the gap in r²SCAN of a compound with moments on an open d shell can be several times too narrow."]}, "run_times": {"this_property": ["r²SCAN single point with band energies, 7 runs (28 atoms, 120 k-points, spin-polarised): from 60 s (bands at 82 k-points) to 99 s (bands at 293 k-points) on 16 vCPUs (AMD EPYC), summing to 9.2 min.", "BoltzTraP2, band interpolation and Boltzmann transport (28 atoms, 16 bands, 615 irreducible k-points): 10 s on 4 vCPUs (Intel Xeon).", "Together these used 2.5 vCPU-hours."]}}